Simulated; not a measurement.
{"formula": "Ca2CuSn", "space_group": "P4/mmm", "property": "orbital make-up of the electronic states", "method": {"name": "r²SCAN, with Löwdin's projections of the states", "program": "our DFT code", "known_error": "In our tests on 61 crystals, our DFT code and VASP agreed within 0.05 eV on a centre and 1 point on a share nine times in ten, but another choice of orbitals often changes a share by 10 to 60% of itself, and typically moves a centre by 0.1 eV, or by 0.3 for an early metal's d and 0.7 for a metal's p."}, "notes": ["Our DFT code projects the states on free atoms' orbitals, made orthogonal by Löwdin's method, and our own script averages over energy, so counts and shares are approximate.", "A shell's centre is the mean energy of the middle 80% of its filled states, over all its element's atoms, and its marks are the means around their 10% and 90% points. Its count includes its share of the bonds, so a formally empty shell has one too.", "Energies are from the Fermi level, and states are counted down to −12 eV, or −17 for Sn 5s and Sn 5p. A shell may have gaps between its marks, so its centre is a mean and needn't be a level. Weight in a distant band can pull a mark far out, and the centre too.", "Densities of states are of both spins, and are converged to about 5%, except beside narrow peaks and in dips. Those at the Fermi level are averaged over about 0.1 eV, so beside a steep edge they take in its tail.", "The rest of the states lies in shells that aren't named, such as most elements' outer s, or in no orbital, as between the atoms. Most metals' empty p shells aren't projected on, so their neighbours' counts and shares take in part of that weight.", "The empty d shell of Ca is projected on for the shares, and not for the counts.", "The d shell of Ca is wide enough to take in part of the neighbours' states, so its weight at the Fermi level can be too high.", "These states are calculated without spin–orbit coupling, which would split Sn 5p."], "structure": {"cell": {"a": 3.566, "c": 7.84}, "sites": [["Ca", "2g", 0, 0, 0.2261], ["Cu", "1c", 0.5, 0.5, 0], ["Sn", "1d", 0.5, 0.5, 0.5]], "relaxed_in": "r²SCAN", "starting_structure": "a calculated one from the Alexandria database"}, "values": {"filled_shells": {"Cu 3d": {"electrons_per_atom": 9.9, "centre_eV": -2.73, "lower_mark_eV": -3.0, "upper_mark_eV": -2.4}, "Sn 5s": {"electrons_per_atom": 1.7, "centre_eV": -7.07, "lower_mark_eV": -8.5, "upper_mark_eV": -3.5}, "Sn 5p": {"electrons_per_atom": 3.5, "centre_eV": -1.93, "lower_mark_eV": -4.2, "upper_mark_eV": -0.6}}, "states_at_the_fermi_level_per_eV_per_atom": 0.44, "mean_states_per_eV_per_atom_in_ranges_from_the_fermi_level": {"−1.5 to 0 eV": 0.47, "−0.3 to 0 eV": 0.38, "0 to 0.3 eV": 0.44, "0 to 1.5 eV": 0.43}, "shares_at_the_fermi_level_percent": {"Ca 3d": 46, "Sn 5p": 22, "Cu 3d": 2, "Sn 5s": 2, "the rest": 27}, "states_at_the_fermi_level_per_eV_per_atom_of_its_element": {"Ca 3d": 0.4, "Cu 3d": 0.041, "Sn 5s": 0.04, "Sn 5p": 0.38}}, "ground_state": {"method": "r²SCAN", "program": "our DFT code", "energy_above_hull_meV_per_atom": 215, "magnetic_order": "none"}, "notes_on_the_results": {"notes": ["Within 1.5 eV of the Fermi level the density of states, per eV and atom and averaged over about 0.1 eV, is highest (0.66) at the upper end of that range. Within 1.5 eV of the Fermi level it is lowest (0.35) at +0.55 eV.", "The remaining notes are on the crystal's structure and ground state.", "Another structure of this formula, one built by analogy with a form of Ca₂AgSn, in space group Fm-3m, lies 35 meV per atom below the crystal."]}, "run_times": {"this_property": ["Our DFT code, r²SCAN single point with density of states, 2 runs (4 atoms, 500 k-points, 2,916-point k-mesh for the density of states): 48 to 49 s each on 4 vCPUs (Intel Xeon).", "Of these, the runs added for the analysis of the shells (methods run: r²SCAN) used 3.2 vCPU-minutes.", "Of these, the runs added for the analysis of the Fermi level (methods run: r²SCAN) used 3.3 vCPU-minutes.", "A calculation may also rest on runs that weren't added for it."]}}